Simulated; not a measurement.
{"material": "amorphous In₇₀Ge₂₄Zr₆ oxide", "nominal_atomic_percent": {"Ge": 9.06, "In": 26.42, "O": 62.26, "Zr": 2.26}, "how_its_cells_were_made": "The learned potential PET-MAD-S 1.6 cooled 6 melts of about 98 atoms (starting temperature 3400 to 3900 K) at 75 to 85 K/ps, with its pressure corrected to DFT's, to 45% of their starting temperature, and then to 300 K in a few ps. VASP, in r²SCAN+rVV10 without spin, then relaxed each glass's atoms and volume at 0 K. Springs kept the hot anions from pairing. So fast a quench leaves more disorder than a real glass has, and the composition may really crystallise or unmix.", "cell": "Number 4 of 6. One cell's values scatter about the glass's.", "atoms_in_the_cell": {"Ge": 9, "In": 26, "O": 61, "Zr": 2}, "structure": {"method": "A learned potential's quench, last relaxed in r²SCAN+rVV10 by our DFT code.", "cubic_cell_side_angstrom": 10.835, "positions_angstrom": {"Ge": [[8.86, 10.43, 0.63], [1.13, 0.31, 2.05], [3.9, 7.1, 9.54], [1.85, 5.99, 7.12], [4.78, 2.44, 0.04], [5.43, 10.12, 7.39], [10.06, 2.35, 0.07], [3.65, 1.06, 5.42], [1.58, 5.8, 2.57]], "In": [[0.73, 8.18, 0.34], [6.65, 6.93, 3.61], [1.55, 4.79, 10.22], [1.49, 9.23, 8.11], [7.36, 4.52, 9.58], [3.59, 10.29, 10.38], [9.09, 9.85, 6.62], [3.51, 8.63, 2.43], [2.46, 3.02, 2.64], [1.92, 1.84, 8.74], [1.21, 9.44, 4.93], [6.97, 1.68, 5.63], [4.72, 5.38, 1.48], [10.01, 6.44, 5.14], [4.55, 4.14, 7.9], [4.7, 4.5, 4.83], [8.97, 9.5, 3.39], [6.2, 0.05, 2.35], [7.05, 6.72, 6.93], [9.37, 5.33, 1.6], [9.68, 1.9, 3.82], [3.94, 7.92, 6.01], [9.41, 3.4, 7.29], [7.06, 1.04, 9.35], [6.85, 7.75, 0.49], [6.92, 3.24, 2.23]], "O": [[10.13, 8.47, 4.76], [6.25, 1.57, 0.65], [10.68, 6.22, 0.11], [1.75, 10.78, 9.41], [2.97, 4.83, 6.22], [5.32, 7.97, 9.9], [4.22, 3.36, 1.43], [2.94, 10.61, 4.54], [8.0, 6.31, 5.11], [0.39, 2.5, 7.19], [5.62, 3.32, 6.28], [3.63, 9.57, 7.27], [1.6, 7.67, 6.55], [3.02, 5.08, 3.31], [8.89, 5.29, 7.86], [5.23, 0.48, 5.98], [5.98, 8.59, 6.71], [0.18, 10.76, 3.5], [9.05, 3.76, 0.15], [5.28, 6.5, 5.29], [3.55, 5.69, 10.54], [6.27, 1.73, 3.57], [10.68, 8.59, 9.32], [1.81, 9.71, 1.3], [10.76, 1.55, 1.49], [8.1, 6.92, 2.06], [2.12, 7.16, 1.64], [0.76, 2.8, 4.09], [9.21, 0.87, 10.26], [0.88, 5.96, 8.6], [6.91, 9.09, 3.3], [8.03, 2.72, 8.64], [0.51, 5.15, 6.07], [1.31, 4.39, 1.46], [8.36, 0.41, 2.12], [8.08, 6.61, 10.06], [10.81, 6.0, 3.21], [7.32, 0.09, 7.42], [8.89, 3.55, 2.75], [0.32, 10.22, 6.68], [8.68, 2.83, 5.47], [5.54, 3.03, 9.42], [4.62, 9.98, 1.36], [3.54, 6.57, 7.88], [3.47, 2.64, 4.55], [6.04, 5.55, 8.29], [7.43, 9.75, 10.77], [5.25, 10.8, 9.02], [5.19, 7.32, 1.99], [3.41, 1.55, 10.38], [0.52, 2.9, 9.92], [8.63, 0.19, 4.9], [2.62, 1.12, 2.16], [8.84, 7.92, 7.38], [9.93, 9.25, 1.33], [6.54, 4.65, 0.67], [2.67, 3.81, 8.68], [2.63, 8.32, 9.88], [2.73, 8.05, 4.23], [2.78, 1.73, 6.78], [5.92, 4.83, 3.23]], "Zr": [[9.7, 6.83, 8.98], [1.58, 3.26, 5.82]]}}, "density": {"method": "The volume that VASP's r²SCAN+rVV10 gave after the learned potential's quench.", "known_error": "It was 4% from the measured density (root mean square) in 45 oxide glasses and dense films.", "g_per_cm3": 6.26}, "thermal_conductivity": {"method": "Calculated by the harmonic theory of Allen and Feldman, in r²SCAN+rVV10 without spin, by our plane-wave PAW DFT code. That relaxed the cell's atoms again at its volume, to 0.003 eV/Å, and found its force constants by perturbation theory, at 500 eV and Γ. They were interpolated to 4×4×4 wavevectors, with the long-ranged forces of the Born charges. A mode's diffusivity sums its couplings to the others by the heat flux, and we gave that sum's delta function a Gaussian's standard deviation of 1 meV, which is four spacings of the lower half of the modes. The modes have Bose–Einstein statistics, and the structure is frozen at every temperature. Anharmonicity, the long free paths of sound waves, any electrons' heat and a film's interfaces are left out.", "known_error": "It usually reads low, and it failed its check on films. For about 55 bulk oxide glasses at room temperature, it gave a median 0.8 of the measured value, and 0.65 to 1.1 for eight in ten. About a quarter of those were measured as diffusivities, which we multiplied by our own heat capacities. For 19 oxide and nitride films the median was 0.8 too, but that range was 0.5 to 1.6, and it predicted the changes between one laboratory's films no better than assuming none. In–Zn and In–Ga–Zn oxides read 0.45 to 0.75, and no oxide of Hf or Zr could be checked. Other temperatures are nearly unchecked, and the cold values can be much lower still, as Si₃N₄'s was at 100 K.", "cautions": ["Some of these results are doubtful; see the notes after them."], "at_300_k_w_per_m_k": 0.763, "along_x_y_and_z_at_300_k_w_per_m_k": [0.741, 0.755, 0.794], "by_temperature_w_per_m_k": {"100 K": 0.462, "150 K": 0.589, "200 K": 0.671, "250 K": 0.726, "300 K": 0.763, "400 K": 0.809, "500 K": 0.834, "600 K": 0.848}, "notes_on_the_results": {"cautions": ["In this cell, the Bragg reflections are near or over our limit for a glass, so there may be some crystalline order."]}}, "dielectric_response": {"method": "Perturbation theory in r²SCAN+rVV10 by our DFT code, on a shifted 2×2×2 mesh, with the ions' part from the harmonic modes at Γ. One soft mode can dominate that part in a cell.", "known_error": "These weren't themselves checked against measurements. In 356 oxide cells both constants were a median 2% above those of a method in VASP, whose static constant erred by about 25% against measured oxides. That one was 1.6 to 1.8 times too high for five of nine films with much La or Zr, and only 0.4 to 0.6 of the four highest measured constants, those of Nb₂O₅, SrTa₂O₆, LaLuO₃ and a bismuth borate.", "electronic_dielectric_constant": 4.17, "static_dielectric_constant": 17.1, "mean_born_charges_e": {"Ge": 3.46, "In": 3.34, "O": -2.09, "Zr": 4.68}}, "run_times": ["r²SCAN+rVV10 relaxation, perturbation theory with a field and Allen–Feldman sums in our DFT code (98 atoms): 572 s on 16 vCPUs (AMD EPYC)."]}